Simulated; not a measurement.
{"formula": "LaPdCuGe2", "space_group": "P4/nmm", "property": "relaxed structure and formation energy", "method": {"name": "r²SCAN", "program": "dft", "known_error": "On alloys and other crystals with few anions or none in our tests, it missed measured formation enthalpies by 0.05 eV per atom and volumes by 1.5% on average. Its competing phases and elements may have used any of our builds. Put on one zero, their energies agreed within 0.13 meV per atom in nine of ten, but about one magnetic run in fifty ended in another state."}, "notes": ["A learned potential took the relaxation's first steps, and DFT finished it. No distortion of lower symmetry was looked for, except any that an order of spins or orbitals brings, so the crystal may be unstable against one.", "The hull is built from a list of measured and predicted phases of these elements, in the same method. Most of those were relaxed by a learned potential and then loosely by DFT, which in a few left the potential's cell as it was.", "In our tests the cohesive energies of 22 transition metals missed by 0.4 eV per atom on average, and a compound carries its elements' errors in proportion.", "The states at the Fermi level are averaged over about 0.1 eV.", "A label such as Ge1 counts that element's sites, in the structure's order.", "The formation energy is relative to double hcp La, fcc Pd (ferromagnetic in r²SCAN, unlike the real metal; the moments lower that metal by about 10 meV per Pd atom), fcc Cu and diamond Ge.", "Our list of phases has no other structure of this formula, so none was compared."], "structure": {"origin_choice": 2, "cell": {"a": 4.298, "c": 10.229}, "sites": [["La", "2c", 0.25, 0.25, 0.2424], ["Pd", "2c", 0.25, 0.25, 0.6293], ["Cu", "2a", 0.75, 0.25, 0], ["Ge", "2b", 0.75, 0.25, 0.5], ["Ge", "2c", 0.25, 0.25, 0.8753]], "relaxed_in": "r²SCAN", "before_relaxation": {"source": "a calculated one from the Open Quantum Materials Database", "space_group": "P4/nmm", "origin_choice": 2, "cell": {"a": 4.312, "c": 10.336}, "sites": [["La", "2c", 0.25, 0.25, 0.2419], ["Pd", "2c", 0.25, 0.25, 0.6316], ["Cu", "2a", 0.75, 0.25, 0], ["Ge", "2b", 0.75, 0.25, 0.5], ["Ge", "2c", 0.25, 0.25, 0.8749]]}}, "values": {"formation_energy_eV_per_atom": -0.723, "energy_above_hull_meV_per_atom": 21, "cohesive_energy_eV_per_atom": 4.66, "band_gap_eV": 0.0, "states_at_fermi_level_per_eV_per_atom": 0.36, "unenhanced_sommerfeld_coefficient_mJ_per_K2_per_mol_of_atoms": 0.84, "density_g_per_cm3": 7.98, "volume_Å3_per_atom": 18.89, "magnetic_order": "none", "dimensions_of_bonding": 3, "is_polar": false, "nearest_neighbours_Å": {"Cu–Ge": 2.5, "Pd–Ge": 2.52, "La–Ge": 3.27}, "neighbours": {"La": "8 Ge (4 at 3.27 and 4 at 3.40 Å), 4 Cu at 3.28 Å and 4 Pd at 3.31 Å [1 more Ge at 3.76 Å]", "Pd": "5 Ge at 2.52 Å and 4 La at 3.31 Å", "Cu": "4 Ge at 2.50 Å, 4 Cu at 3.04 Å and 4 La at 3.28 Å", "Ge1": "4 Pd at 2.52 Å, 4 Ge at 3.04 Å and 4 La at 3.40 Å", "Ge2": "4 Cu at 2.50 Å, 1 Pd at 2.52 Å and 4 La at 3.27 Å [1 more La at 3.76 Å]"}, "lowest_mixture_of_other_formulas": [{"formula": "LaCu2Ge2", "space_group": "I4/mmm", "share_of_atoms": 0.5, "formation_energy_eV_per_atom": -0.601, "structure_is_from": "the Materials Project"}, {"formula": "LaPd2Ge2", "space_group": "I4/mmm", "share_of_atoms": 0.5, "formation_energy_eV_per_atom": -0.886, "structure_is_from": "the Materials Project"}], "energy_above_that_mixture_meV_per_atom": 21}, "notes_on_the_results": {"notes": ["No lower state came from starting with parallel or opposed spins."]}, "run_times": {"relaxation_and_ground_state": ["The learned potential PET-MAD, first guess at the structure, which DFT may not use (10 atoms): 15 s on 4 vCPUs (AMD EPYC).", "r²SCAN single point, 8 runs (10 atoms): from 8 s (192 k-points, light settings) to 34 s (192 k-points, spin-polarised, light settings) on 4 vCPUs, summing to 2.0 min.", "r²SCAN single point, 4 runs (20 atoms, spin-polarised, light settings): from 12 s (98 k-points) to 24 s (96 k-points) on 16 vCPUs, summing to 69 s.", "r²SCAN relaxation (10 atoms, 196 k-points, 5 steps): 30 s on 4 vCPUs (Intel Xeon).", "r²SCAN relaxation (10 atoms, 486 k-points, 5 steps): 7 s on 16 vCPUs (AMD EPYC).", "r²SCAN single point with band energies (10 atoms, 256 k-points, bands at 126 k-points): 10 s on 16 vCPUs (AMD EPYC).", "Together these used 34 vCPU-minutes."]}}